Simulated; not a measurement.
{"formula": "InTiTaO6", "space_group": "P-31c", "property": "relaxed structure and formation energy", "method": {"name": "r²SCAN", "program": "dft", "known_error": "On oxides and halides in our tests, it missed measured formation enthalpies by 0.07 eV per atom and volumes by 1% on average. Its competing phases and elements may have used any of our builds. Put on one zero, their energies agreed within 0.13 meV per atom in nine of ten, but about one magnetic run in fifty ended in another state."}, "notes": ["A learned potential took the relaxation's first steps, and DFT finished it. No distortion of lower symmetry was looked for, except any that an order of spins or orbitals brings, so the crystal may be unstable against one.", "The values with spin–orbit coupling rest on a further run, with no atom moved. All the others leave it out.", "The hull is built from a list of measured and predicted phases of these elements, in the same method. Most of those were relaxed by a learned potential and then loosely by DFT, which in a few left the potential's cell as it was.", "In our tests the cohesive energies of 22 transition metals missed by 0.4 eV per atom on average, and a compound carries its elements' errors in proportion.", "Our list of phases has no other structure of this formula, so none was compared.", "In a wide-gap oxide of Ti, V, Nb, Ta, Mo or W, the gap in r²SCAN is typically 0 to 15% below the measured edge of absorption, by our tests."], "values": {"formation_energy_eV_per_atom": -2.822, "energy_above_hull_meV_per_atom": 41, "cohesive_energy_eV_per_atom": 6.39, "band_gap_eV": 3.12, "gap_is_direct": false, "least_direct_gap_eV": 3.33, "density_g_per_cm3": 6.97, "volume_Å3_per_atom": 11.63, "magnetic_order": "none", "formation_energy_with_spin_orbit_eV_per_atom": -2.82, "band_gap_with_spin_orbit_eV": 3.12, "least_direct_gap_with_spin_orbit_eV": 3.33, "dimensions_of_bonding": 3, "is_polar": false, "nearest_neighbours_Å": {"Ti–O": 1.96, "Ta–O": 1.98, "In–O": 2.19}, "neighbours": {"In": "6 O at 2.19 Å [InO₆ octahedron]", "Ti": "6 O at 1.96 Å [TiO₆ octahedron, angles 83 to 94°]", "Ta": "6 O at 1.98 Å [TaO₆ octahedron, angles 82 to 94°]", "O": "1 Ti at 1.96 Å, 1 Ta at 1.98 Å and 1 In at 2.19 Å"}, "shortest_distances_of_other_pairs_Å": {"Ti–Ta": 2.97, "In–Ti": 3.75, "In–Ta": 3.75}, "lowest_mixture_of_other_formulas": [{"formula": "InTaO4", "space_group": "P2/c", "share_of_atoms": 0.667, "formation_energy_eV_per_atom": -2.632, "structure_is_from": "the Materials Project"}, {"formula": "TiO2", "space_group": "I4_1/amd", "share_of_atoms": 0.333, "formation_energy_eV_per_atom": -3.326, "structure_is_from": "the Materials Project"}], "energy_above_that_mixture_meV_per_atom": 41}, "structure": {"cell": {"a": 5.138, "c": 9.156}, "sites": [["In", "2b", 0, 0, 0], ["Ti", "2c", "1/3", "2/3", 0.25], ["Ta", "2d", "2/3", "1/3", 0.25], ["O", "12i", 0.0032, 0.3544, 0.135]], "relaxed_in": "r²SCAN", "before_relaxation": {"source": "a calculated one from the Alexandria database", "space_group": "P-31c", "cell": {"a": 5.187, "c": 9.285}, "sites": [["In", "2b", 0, 0, 0], ["Ti", "2c", "1/3", "2/3", 0.25], ["Ta", "2d", "2/3", "1/3", 0.25], ["O", "12i", 0.0031, 0.3549, 0.1355]]}}, "notes_on_the_results": {"notes": ["Through its 6 O, In shares corners with 6 Ti and 6 Ta. Through its 6 O, Ti shares edges with 3 Ta, and corners with 6 In. Through its 6 O, Ta shares edges with 3 Ti, and corners with 6 In.", "The formation energy is relative to tetragonal In, ω-Ti (lower in r²SCAN than its usual form), bcc Ta and O₂ molecules.", "The TiO₂ in the mixture lies 14 meV per atom below its usual form, which is in space group P4_2/mnm (COD 9001681).", "No moments survive from a start with parallel spins.", "The band gap is indirect, from a point near k = (0.17, 0.08, 0) to a point near k = (0.33, 0.33, 0.48). The least direct gap lies at a point near k = (0.62, −0.25, 0.4). Here k is in the reciprocal axes of the conventional cell."]}, "run_times": {"relaxation_and_ground_state": ["The learned potential PET-MAD, first guess at the structure, which DFT may not use (18 atoms): 15 s on 4 vCPUs (AMD EPYC).", "r²SCAN single point, 3 runs (18 atoms): from 6 s (48 k-points) to 17 s (256 k-points) on 4 vCPUs (AMD EPYC), summing to 32 s.", "r²SCAN relaxation (18 atoms, 48 k-points, 6 steps): 14 s on 4 vCPUs (AMD EPYC).", "r²SCAN single point with band energies, 3 runs (18 atoms, 48 k-points): from 14 s (bands at 36 k-points) to 19 s (bands at 52 k-points) on 4 vCPUs (AMD EPYC), summing to 47 s.", "r²SCAN+SOC single point with band energies (18 atoms, 48 k-points, bands at 12 k-points): 12 s on 16 vCPUs (AMD EPYC).", "Together these used 10 vCPU-minutes."]}}